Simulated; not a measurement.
{"formula": "RbNiFeF6", "space_group": "P312", "property": "effective masses", "method": {"name": "r²SCAN+U without spin–orbit coupling or phonons, as the bare bands' conductivity masses, averaged over each edge's carriers at 300 K", "program": "The DFT code and BoltzTraP2 26.3.1"}, "notes": ["A carrier's mass is the harmonic mean over directions.", "The distance to the next band is the least at one k-point, among the states within 0.1 eV of the edge.", "A density-of-states mass is that of one band with both spins which would hold as many carriers.", "The moments are held in their order, which a real crystal may have lost at 300 K. Another order, even of nearly the same energy, can halve or double a heavy mass.", "Values are capped at 50 mₑ. A heavier mass is only rough, and the interpolation's noise can make it far too light.", "These masses can depend strongly on the U, and with the same U two codes differed by a quarter in one of our tests. Real carriers in such a crystal may hop as small polarons, which are left out.", "Coordinates of k are in the reciprocal axes of the conventional cell.", "The remaining notes are on the crystal's structure and ground state.", "In our tests on five chlorides and bromides, the gap in r²SCAN with a U was up to 1.5 eV too narrow. We have tested no fluoride, whose gap may be several eV too narrow.", "r²SCAN+U can choose the wrong magnetic order, or give one to a crystal that really has none."], "caution": "Some of these results are doubtful; see the notes after them.", "values": {"electron_mass_mₑ": "over 50", "electron_masses_by_direction_mₑ": {"in the ab plane": "over 50", "along c": "over 50"}, "electron_density_of_states_mass_mₑ": 21, "effective_density_of_conduction_states_at_300_K_per_cm3": 2.3e+21, "conduction_bottom_at": "Γ", "distance_to_the_next_conduction_band_of_its_spin_eV": 0.01, "distance_to_the_conduction_bottom_of_the_other_spin_eV": 2.0, "hole_mass_mₑ": 44, "hole_masses_by_direction_mₑ": {"in the ab plane": 33, "along c": "over 50"}, "hole_density_of_states_mass_mₑ": 23, "effective_density_of_valence_states_at_300_K_per_cm3": 2.8e+21, "valence_top_at": "near k = (0.66, −0.33, 0.19)", "distance_to_the_next_valence_band_of_its_spin_eV": 0.0, "distance_to_the_valence_top_of_the_other_spin_eV": 0.16}, "structure": {"cell": {"a": 5.294, "c": 6.086}, "sites": [["Rb", "1a", 0, 0, 0], ["Ni", "1d", "1/3", "2/3", 0.5], ["Fe", "1f", "2/3", "1/3", 0.5], ["F", "6l", 0.3834, 0.009, 0.6782]], "relaxed_in": "r²SCAN+U (U = 2.4 eV on Ni and 2.5 eV on Fe)", "starting_structure": "a calculated one from the Alexandria database"}, "ground_state": {"method": "r²SCAN+U", "program": "dft", "energy_above_hull_meV_per_atom": 19, "magnetic_order": "ferrimagnetic", "kind_of_order_is_decided_in_this_method": false}, "notes_on_the_results": {"notes": ["Electrons, whose edge lies at Γ: 81 mₑ in the ab plane and 1200 along c, with a harmonic mean of 120. Their density-of-states mass, that of one band with both spins which would hold as many carriers as all their valleys do, is 20.5 mₑ. At the edge's own wavevector, the next band of its spin lies 0.08 eV higher. Among the states within 0.1 eV of the edge, that vertical distance falls to about 0.01 eV. The other spin's edge lies about 2.00 eV higher.", "Holes, whose edge lies at a point near k = (0.66, −0.33, 0.19): 33.4 mₑ in the ab plane and 110 along c, with a harmonic mean of 43.5. Their density-of-states mass, that of one band with both spins which would hold as many carriers as all their valleys do, is 23.4 mₑ. At the edge's own wavevector, the next band of its spin lies 0.07 eV lower. Among the states within 0.1 eV of the edge, that vertical distance falls to zero. The other spin's edge lies about 0.16 eV lower.", "The remaining notes are on the crystal's structure and ground state.", "The magnetic order is undecided, since the lowest states are too close to rank with confidence."], "on_the_method": {"known_error": "We have no test on magnets or on bands as narrow as its electrons' and holes', whose masses depend strongly on the functional and the U, and whose real carriers often hop as small polarons."}}, "run_times": {"this_property": ["r²SCAN+U single point with band energies, 3 runs (9 atoms, 294 k-points, spin-polarised): from 15 s (bands at 55 k-points) to 21 s (bands at 320 k-points) on 16 vCPUs (AMD EPYC), summing to 57 s.", "r²SCAN+U single point with band energies, 2 runs (9 atoms, 294 k-points, spin-polarised): 17 s (bands at 1 k-point) and 39 s (bands at 40 k-points) on 4 vCPUs.", "BoltzTraP2, band interpolation and Boltzmann transport (9 atoms, 8 bands, 55 irreducible k-points): 6 s on 4 vCPUs (AMD EPYC).", "Together these used 19 vCPU-minutes."]}}